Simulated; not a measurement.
{"formula": "HgZn2Se3", "space_group": "Cc", "property": "relaxed structure and formation energy", "method": {"name": "r²SCAN+rVV10", "program": "dft", "known_error": "On compounds with a large volume per atom in our tests, it missed measured formation enthalpies by 0.06 eV per atom and volumes by 1.7% on average. Its competing phases and elements may have used any of our builds. Put on one zero, their energies agreed within 0.13 meV per atom in nine of ten, but about one magnetic run in fifty ended in another state."}, "notes": ["A learned potential took the relaxation's first steps, and DFT finished it. No distortion of lower symmetry was looked for, except any that an order of spins or orbitals brings, so the crystal may be unstable against one.", "The values with spin–orbit coupling rest on a further run, with no atom moved. All the others leave it out.", "The hull is built from a list of measured and predicted phases of these elements, in the same method. Most of those were relaxed by a learned potential and then loosely by DFT, which in a few left the potential's cell as it was.", "A label such as Zn1 counts that element's sites, in the structure's order.", "The formation energy is relative to solid Hg, hcp Zn and trigonal Se.", "Our list of phases has no other structure of this formula, so none was compared.", "Without spin–orbit coupling, a narrow gap in r²SCAN+rVV10 of a compound of Sb, Te, Hg or Tl can be too wide as well as too narrow.", "With spin–orbit coupling a gap in r²SCAN+rVV10 is usually too narrow, so it needn't be nearer the real one than the gap without."], "structure": {"cell": {"a": 7.094, "b": 12.335, "c": 7.073, "beta": 109.09}, "sites": [["Hg", "4a", 0, 0.0873, 0], ["Zn", "4a", 0.0025, 0.417, 0.0037], ["Zn", "4a", 0.0034, 0.2545, 0.5056], ["Se", "4a", 0.1055, 0.4184, 0.3698], ["Se", "4a", 0.1379, 0.2629, 0.8726], ["Se", "4a", 0.1405, 0.0947, 0.3961]], "relaxed_in": "r²SCAN+rVV10", "before_relaxation": {"source": "a calculated one from the Alexandria database", "space_group": "Cc", "cell": {"a": 7.221, "b": 12.55, "c": 7.21, "beta": 109.19}, "sites": [["Hg", "4a", 0, 0.0876, 0], ["Zn", "4a", 0.0014, 0.4172, 0.002], ["Zn", "4a", 0.0022, 0.2545, 0.5033], ["Se", "4a", 0.105, 0.4183, 0.3683], ["Se", "4a", 0.1362, 0.2628, 0.8704], ["Se", "4a", 0.1393, 0.0943, 0.3947]]}}, "values": {"formation_energy_eV_per_atom": -0.622, "energy_above_hull_meV_per_atom": 15, "cohesive_energy_eV_per_atom": 2.66, "band_gap_eV": 0.87, "gap_is_direct": true, "least_direct_gap_eV": 0.87, "density_g_per_cm3": 6.45, "volume_Å3_per_atom": 24.37, "magnetic_order": "none", "formation_energy_with_spin_orbit_eV_per_atom": -0.626, "band_gap_with_spin_orbit_eV": 0.76, "least_direct_gap_with_spin_orbit_eV": 0.76, "dimensions_of_bonding": 3, "is_polar": true, "nearest_neighbours_Å": {"Zn–Se": 2.43, "Hg–Se": 2.65}, "neighbours": {"Hg": "4 Se (3 at 2.65 and 1 at 2.66 Å) [HgSe₄ tetrahedron, angles 106 to 112°]", "Zn1": "4 Se (1 at 2.43 and 3 at 2.45 Å) [ZnSe₄ tetrahedron, angles 104 to 113°]", "Zn2": "4 Se (1 at 2.43, 1 at 2.45 and 2 at 2.46 Å) [ZnSe₄ tetrahedron, angles 107 to 114°]", "Se1": "3 Zn at 2.45 Å and 1 Hg at 2.65 Å", "Se2": "3 Zn (1 at 2.45 and 2 at 2.46 Å) and 1 Hg at 2.65 Å", "Se3": "2 Zn at 2.43 Å and 2 Hg at 2.65 and 2.66 Å"}, "lowest_mixture_of_other_formulas": [{"formula": "ZnSe", "space_group": "F-43m", "share_of_atoms": 0.667, "formation_energy_eV_per_atom": -0.828, "structure_is_from": "the Materials Project"}, {"formula": "HgSe", "space_group": "P3_221", "share_of_atoms": 0.333, "formation_energy_eV_per_atom": -0.254, "structure_is_from": "the Materials Project"}], "energy_above_that_mixture_meV_per_atom": 15}, "notes_on_the_results": {"notes": ["Through its 4 Se, Hg shares corners with 2 Hg (Hg–Se–Hg 103°) and 10 Zn. Through its 4 Se, each Zn shares corners with 5 Hg and 7 Zn (Zn–Se–Zn 112 to 116°).", "The HgSe in the mixture lies 24 meV per atom below its usual form, which is in space group F-43m (COD 9000047).", "The relaxed crystal is itself among the listed phases, one from Alexandria.", "No moments survive from a start with parallel spins.", "The band gap is direct, at Γ."]}, "run_times": {"relaxation_and_ground_state": ["The learned potential PET-MAD, first guess at the structure, which DFT may not use (12 atoms): 11 s on 4 vCPUs (Intel Xeon).", "r²SCAN+rVV10 single point, 2 runs (12 atoms, 36 k-points): 17 s and 30 s (spin-polarised) on 4 vCPUs (AMD EPYC).", "r²SCAN+rVV10 single point, 2 runs (12 atoms): 14 s (135 k-points) and 19 s (192 k-points) on 16 vCPUs (AMD EPYC).", "r²SCAN+rVV10 relaxation (12 atoms, 4×4×4 k-mesh, 5 steps): 13 s on 16 vCPUs (AMD EPYC).", "r²SCAN+rVV10 single point with band energies, 2 runs (12 atoms, 100 k-points): 13 s (bands at 5 k-points) and 26 s (bands at 150 k-points) on 16 vCPUs (AMD EPYC).", "r²SCAN+rVV10+SOC single point with band energies, 2 runs (12 atoms, 36 k-points): 25 s (bands at 10 k-points) and 30 s (with a search for the band edges over many further k-points) on 16 vCPUs (AMD EPYC).", "Together these used 41 vCPU-minutes."]}}